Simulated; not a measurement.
{"material": "Pd2In", "space_group": "Pnma (62)", "method": "Plane-wave PAW DFT in our DFT code, on a perfect, fully ordered crystal, which may really be disordered, or stable only at another pressure or temperature. The main method, r²SCAN, relaxed it at 0 K within its space group, and searched its primitive cell for a lower electronic or magnetic state. Its Fermi surface is in r²SCAN, PBEsol, LAK (the meta-GGA of Lebeda, Aschebrock and Kümmel), HSE06 and r²SCAN with spin–orbit coupling, all from that structure and any moments, with no further search. Spin–orbit coupling is left out unless it's named. The interpolated bands were cut into sheets at a row of energies, for a thermal mean at 295 K, and Chambers's formula was summed over the electrons' semiclassical orbits on them, without magnetic breakdown. Except in any section on phonons, the scattering isn't calculated. Every state is assumed to have either the same mean free path λ or the same relaxation time, whose size then cancels from the weak-field Hall coefficient. In r²SCAN, PBEsol, LAK, HSE06 and r²SCAN with spin–orbit coupling the sheets are the program's coarser ones, since the run with the usual ones failed. The Hall tensors for assumed scattering in r²SCAN, PBEsol, LAK, HSE06 and r²SCAN with spin–orbit coupling, at 295 K, and any bands' parts of them, come instead from further runs, in which our own code summed the weak-field limit of Chambers's formula over the sheets' triangles, with no orbits. Those sheets were cut at the usual accuracy, though in PBEsol, LAK and HSE06 without the program's optional refinement.", "definitions": "The Hall tensor R is that of E = (R B) × J, and is negative for electrons. Its mean is a third of its trace. The Hall density is 1/|eR|, from that mean, and counts the carriers only for a single round pocket. ρλ is the resistivity times an equal path, and its mean is that of the mean conductivity. The Hall mobility is the size of the mean R over the mean resistivity, so in an anisotropic metal it mixes directions. It's left out where the anisotropy is extreme, or puts it above the mobility for every choice of axes. The ballistic conductance is per area of the named plane. x lies along a, y in the plane of a and b, and z at right angles to both.", "tests": "Our tests, as shares of a Hall tensor's largest component (or of 0.5e-10 m³/C, if that is more), for assumed scattering: in the main method, finer meshes and sheets moved about 4,000 metals' tensors at 0 K by a median 0.3%, about one in 100 by over 10%, and the worst by 56%. Our own sum over the triangles stands in for the orbits where the usual sheets failed, where ρλ differs over tenfold between directions, or where the tensors at 0 and 295 K lie very far apart. In PBEsol, VASP with BoltzTraP2 repeated 131 cells of up to 8 atoms within a median 2.5% for equal paths and 5% for equal times, though a tenth were over about 20% off, and the worst 73%. The finer settings moved the mean transverse magnetoresistance at 100 T nm by a median 0.3% of itself and up to 20%, where it's over 0.001%. HSE06's k-mesh is twice as coarse as the others', and neither it nor the phonons' meshes were tested.", "lab_check": "Our Hall coefficients missed their lab check, which was fixed beforehand for equal paths. In 15 nonmagnetic compounds at room temperature, two of them silicides and none an aluminide, the main method's differed from the measured ones by a median 59%, with one sign wrong, and 5 of 14 elements' signs were wrong too. For equal times the compounds' differed by 57%, with no sign wrong. With the phonons' own scattering they differed by 39%, with no sign wrong, in the 14 that gave a value. Most of the measurements are of films or were read off figures, and three doubtful ones were left out. Other studies of three of our worst misses, which we looked for only afterwards, differ from those used by up to tenfold and lie nearer to ours, so these figures may overstate our errors up to twofold.", "series": ["The In–Pd system: Hall coefficients", "Crystals in Pnma with 4+4 Pd and 4 X in the primitive cell: Hall coefficients"], "doubts": ["Some of these results are doubtful; see the notes after them."], "with_the_phonons'_scattering": "Its phonons weren't calculated, so its stability is unchecked too.", "Hall_coefficient_at_295_K_for_assumed_scattering_1e-10_m3_C": {"r²SCAN": {"equal_mean_free_paths": {"field along a": 0.729, "field along b": -3.28, "field along c": 1.55, "mean": -0.334}, "equal_relaxation_times": {"field along a": 0.696, "field along b": -1.65, "field along c": 1.38, "mean": 0.143}}, "PBEsol": {"equal_mean_free_paths": {"field along a": 0.764, "field along b": -2.86, "field along c": 1.52, "mean": -0.191}, "equal_relaxation_times": {"field along a": 0.786, "field along b": -1.52, "field along c": 1.93, "mean": 0.397}}, "LAK": {"equal_mean_free_paths": {"field along a": 0.697, "field along b": -3.65, "field along c": 1.47, "mean": -0.496}, "equal_relaxation_times": {"field along a": 0.637, "field along b": -1.95, "field along c": 0.896, "mean": -0.138}}, "HSE06": {"equal_mean_free_paths": {"field along a": 0.968, "field along b": -2.81, "field along c": 1.43, "mean": -0.137}, "equal_relaxation_times": {"field along a": 0.859, "field along b": -1.4, "field along c": 1.34, "mean": 0.269}}, "r²SCAN with spin–orbit coupling": {"equal_mean_free_paths": {"field along a": 0.889, "field along b": -2.8, "field along c": 1.62, "mean": -0.096}, "equal_relaxation_times": {"field along a": 0.849, "field along b": -1.31, "field along c": 1.84, "mean": 0.461}}}, "its_mean_for_equal_paths": {"sign": "All 5 methods with a value have it negative, though they share that assumption.", "range_across_methods_1e-10_m3_C": 0.4, "as_percent_of_their_mean_size": 160.0, "equal_times_give_the_opposite_sign_in": ["r²SCAN", "PBEsol", "HSE06", "r²SCAN with spin–orbit coupling"]}, "from_that_mean": {"LAK": {"sign": "as of electrons", "Hall_density_1e22_per_cm3": 12.6, "Hall_density_per_atom": 2.08, "Hall_mobility_for_each_nm_of_path_cm2_V_s": 0.394}}, "by_band_in_r²SCAN_for_equal_paths": {"about": "The bands near the Fermi level, upwards in energy, but for those with next to no part. Two that a screw axis sticks together on a face of the zone count as one.", "bands": [{"percent_of_the_conductivity": 56.6, "part_of_the_mean_Hall_coefficient_1e-10_m3_C": 1.77}, {"percent_of_the_conductivity": 43.4, "part_of_the_mean_Hall_coefficient_1e-10_m3_C": -2.1}]}, "magnetoresistance": {"about": "The rise of the resistivity in a field, in % and to no finer than 0.001, for equal paths. It depends only on the field times the path. A mean is over fields and currents along x, y and z. These values have no lab check.", "transverse_mean": {"r²SCAN": {"100 T nm": 2.9, "1000 T nm": 54.0}, "PBEsol": {"100 T nm": 2.6, "1000 T nm": 52.0}, "LAK": {"100 T nm": 3.1, "1000 T nm": 56.0}, "HSE06": {"100 T nm": 2.8, "1000 T nm": 53.0}, "r²SCAN with spin–orbit coupling": {"100 T nm": 3.5, "1000 T nm": 64.0}}, "longitudinal_mean": {"r²SCAN": {"100 T nm": 2.2, "1000 T nm": 36.0}, "PBEsol": {"100 T nm": 2.0, "1000 T nm": 35.0}, "LAK": {"100 T nm": 2.3, "1000 T nm": 36.0}, "HSE06": {"100 T nm": 2.0, "1000 T nm": 33.0}, "r²SCAN with spin–orbit coupling": {"100 T nm": 1.9, "1000 T nm": 31.0}}, "in_r²SCAN_at_100_T_nm": {"field along x": {"current along x": 3.8, "current along y": 2.9, "current along z": 2.3}, "field along y": {"current along x": 4.2, "current along y": 1.6, "current along z": 1.4}, "field along z": {"current along x": 4.6, "current along y": 2.1, "current along z": 1.2}}}, "Fermi_surface": {"r²SCAN": {"rho_lambda_1e-16_ohm_m2": {"along a": 22.3, "along b": 11.1, "along c": 10.1, "mean": 12.8}, "mean_speed_1e5_m_s": 7.26, "ballistic_conductance_1e15_S_m2": {"(001)": 0.673, "(100)": 0.436, "(010)": 0.607, "(110)": 0.551, "(101)": 0.5, "(011)": 0.661, "(111)": 0.594}}, "PBEsol": {"rho_lambda_1e-16_ohm_m2": {"along a": 24.0, "along b": 11.3, "along c": 10.1, "mean": 13.1}, "mean_speed_1e5_m_s": 6.62, "ballistic_conductance_1e15_S_m2": {"(001)": 0.667, "(100)": 0.414, "(010)": 0.598, "(110)": 0.537, "(101)": 0.488, "(011)": 0.651, "(111)": 0.581}}, "LAK": {"rho_lambda_1e-16_ohm_m2": {"along a": 20.5, "along b": 11.0, "along c": 10.2, "mean": 12.6}, "mean_speed_1e5_m_s": 7.62, "ballistic_conductance_1e15_S_m2": {"(001)": 0.673, "(100)": 0.459, "(010)": 0.613, "(110)": 0.566, "(101)": 0.513, "(011)": 0.668, "(111)": 0.605}}, "HSE06": {"rho_lambda_1e-16_ohm_m2": {"along a": 22.1, "along b": 11.3, "along c": 10.3, "mean": 13.0}, "mean_speed_1e5_m_s": 8.68, "ballistic_conductance_1e15_S_m2": {"(001)": 0.662, "(100)": 0.433, "(010)": 0.594, "(110)": 0.548, "(101)": 0.494, "(011)": 0.65, "(111)": 0.589}}, "r²SCAN with spin–orbit coupling": {"rho_lambda_1e-16_ohm_m2": {"along a": 22.9, "along b": 11.2, "along c": 10.2, "mean": 13.0}, "mean_speed_1e5_m_s": 7.11, "ballistic_conductance_1e15_S_m2": {"(001)": 0.661, "(100)": 0.424, "(010)": 0.597, "(110)": 0.543, "(101)": 0.491, "(011)": 0.651, "(111)": 0.585}}}, "at_0_K": {"Hall_coefficient_1e-10_m3_C": {"r²SCAN": {"equal_mean_free_paths": {"field along a": 0.813, "field along b": -3.44, "field along c": 0.93, "mean": -0.566}, "equal_relaxation_times": {"field along a": 0.718, "field along b": -1.63, "field along c": 1.27, "mean": 0.122}}}, "largest_change_of_a_component_with_finer_meshes_and_sheets_in_r²SCAN": {"equal_mean_free_paths": {"1e-10_m3_C": 0.006, "percent_of_the_largest_component": 0.2}, "equal_relaxation_times": {"1e-10_m3_C": 0.004, "percent_of_the_largest_component": 0.2}}}, "copper_calculated_likewise": {"Hall_coefficient_at_295_K_1e-10_m3_C": {"with_the_phonons'_scattering": {"r²SCAN": -0.399, "PBEsol": -0.389, "RPBE": -0.477}, "equal_mean_free_paths": {"r²SCAN": -0.357, "PBEsol": -0.358, "LAK": -0.35, "HSE06": -0.375}, "equal_relaxation_times": {"r²SCAN": -0.452, "PBEsol": -0.453, "LAK": -0.444, "HSE06": -0.472}}, "transverse_magnetoresistance_at_100_T_nm_percent": {"r²SCAN": 0.027, "PBEsol": 0.027, "LAK": 0.027, "HSE06": 0.028}}, "structure_in_r²SCAN": {"conventional_cell": {"lengths_A": [5.6613, 4.2276, 8.2858], "angles_deg": [90.0, 90.0, 90.0]}, "primitive_vectors_A": [[5.6613, 0.0, 0.0], [0.0, 4.2276, 0.0], [0.0, 0.0, 8.2858]], "fractional_sites": [["Pd", 0.0689, 0.25, 0.2302], ["Pd", 0.4311, 0.75, 0.7302], ["Pd", 0.9311, 0.75, 0.7698], ["Pd", 0.5689, 0.25, 0.2698], ["Pd", 0.1571, 0.25, 0.5721], ["Pd", 0.3429, 0.75, 0.0721], ["Pd", 0.8429, 0.75, 0.4279], ["Pd", 0.6571, 0.25, 0.9279], ["In", 0.1767, 0.25, 0.8999], ["In", 0.3233, 0.75, 0.3999], ["In", 0.8233, 0.75, 0.1001], ["In", 0.6767, 0.25, 0.6001]]}, "notes_on_the_results": {"doubts": ["The mean Hall coefficient's sign depends on the scattering: r²SCAN's for equal paths is the opposite of that for equal times, and so may be wrong.", "In r²SCAN its bands' parts of the mean Hall coefficient for equal paths nearly cancel, so unequal scattering could change even its sign.", "In r²SCAN its ρλ differs 2.2-fold between directions, so a polycrystal's Hall coefficient can lie far from this mean."]}, "run_times": ["r²SCAN relaxation of the crystal, with a search for lower electronic states, in our DFT code (12 atoms): 150 s on 32 vCPUs (AMD EPYC).", "r²SCAN Fermi sheets at 295 K, with their orbits in a magnetic field, in our DFT code, in which at least one calculation stopped for want of memory: 132 s on 16 vCPUs (Intel Xeon).", "r²SCAN Fermi sheets at 295 K, with their orbits in a magnetic field, in our DFT code (12 atoms): 134 s on 16 vCPUs (AMD EPYC 9755).", "r²SCAN Fermi sheets at 0 K, with their orbits in a magnetic field, in our DFT code, 2 runs (12 atoms): 93 to 144 s each on 16 vCPUs (Intel Xeon).", "PBEsol Fermi sheets at 295 K, with their orbits in a magnetic field, in our DFT code, in which at least one calculation stopped for want of memory: 318 s on 16 vCPUs (AMD EPYC).", "PBEsol Fermi sheets at 295 K, with their orbits in a magnetic field, in our DFT code (12 atoms): 90 s on 16 vCPUs (Intel Xeon).", "LAK Fermi sheets at 295 K, with their orbits in a magnetic field, in our DFT code, in which at least one calculation stopped for want of memory: 179 s on 16 vCPUs (AMD EPYC 9755).", "LAK Fermi sheets at 295 K, with their orbits in a magnetic field, in our DFT code (12 atoms): 71 s on 16 vCPUs (AMD EPYC).", "HSE06 Fermi sheets at 295 K, with their orbits in a magnetic field, in our DFT code, in which at least one calculation stopped for want of memory: 608 s on 16 vCPUs (Intel Xeon).", "HSE06 Fermi sheets at 295 K, with their orbits in a magnetic field, in our DFT code (12 atoms): 94 s on 16 vCPUs (Intel Xeon).", "r²SCAN with spin–orbit coupling Fermi sheets at 295 K, with their orbits in a magnetic field, in our DFT code, in which at least one calculation stopped for want of memory: 485 s on 16 vCPUs (AMD EPYC 9755).", "r²SCAN with spin–orbit coupling Fermi sheets at 295 K, with their orbits in a magnetic field, in our DFT code (12 atoms): 462 s on 16 vCPUs (Intel Xeon).", "r²SCAN Fermi sheets at 295 K, for the sum over their triangles, in our DFT code (12 atoms): 415 s on 16 vCPUs (AMD EPYC).", "PBEsol Fermi sheets at 295 K, for the sum over their triangles, in our DFT code (12 atoms): 34 s on 16 vCPUs (AMD EPYC).", "LAK Fermi sheets at 295 K, for the sum over their triangles, in our DFT code (12 atoms): 37 s on 16 vCPUs (AMD EPYC).", "HSE06 Fermi sheets at 295 K, for the sum over their triangles, in our DFT code (12 atoms): 109 s on 16 vCPUs (AMD EPYC).", "r²SCAN with spin–orbit coupling Fermi sheets at 295 K, for the sum over their triangles, in our DFT code, 2 runs (12 atoms): 169 to 3,477 s each on 16 vCPUs (AMD EPYC)."]}